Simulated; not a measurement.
{"formula": "Zr3Pd2Al7", "space_group": "R-3m", "property": "electric field gradients and quadrupole couplings", "method": {"name": "r²SCAN", "program": "our DFT code", "known_error": "In our tests on 74 crystals, 83 quadrupole couplings of various elements lay typically 10% from the measured ones, and within 25% four times in five, though small ones can be far off."}, "notes": ["The gradients are for atoms at rest. Vzz is the tensor's principal value of largest size. A coupling is the size of eQVzz/h, for the isotope's tabulated quadrupole moment Q (Stone, IAEA, INDC(NDS)-0833, 2021). A site's number counts its element's sites in the structure's order.", "The gradient at Pd is what is left of large parts that cancel. In our repeats of gradients over 0.3 × 10²¹ V/m² that passed our other checks, our DFT code's and VASP's sizes differed by over a quarter at 3 of 36 sites of Pd and 12 of 55 of Pt."], "caution": "Some of these results are doubtful; see the notes after them.", "values": {"sites": {"Zr1": {"Vzz_1e21_V_per_m2": 2.76, "asymmetry": 0.0, "isotope": "91Zr", "quadrupole_coupling_size_MHz": 11.7, "highest_NQR_line_MHz": 3.52}, "Zr2": {"Vzz_1e21_V_per_m2": 2.02, "asymmetry": 0.0, "isotope": "91Zr", "quadrupole_coupling_size_MHz": 8.61, "highest_NQR_line_MHz": 2.58}, "Pd": {"Vzz_1e21_V_per_m2": 1.29, "asymmetry": 0.0, "isotope": "105Pd", "quadrupole_coupling_size_MHz": 20.6, "highest_NQR_line_MHz": 6.18}, "Al1": {"Vzz_1e21_V_per_m2": 0.43, "asymmetry": 0.0, "Vzz_axis": "along c", "isotope": "27Al", "quadrupole_coupling_size_MHz": 1.54, "highest_NQR_line_MHz": 0.462}, "Al2": {"Vzz_1e21_V_per_m2": -0.93, "asymmetry": 0.21, "Vzz_axis": "at 25° to its shortest bond (to Pd)", "isotope": "27Al", "quadrupole_coupling_size_MHz": 3.29, "highest_NQR_line_MHz": 0.979}}}, "structure": {"cell": {"a": 5.3, "c": 25.006}, "sites": [["Zr", "3a", 0, 0, 0], ["Zr", "6c", 0, 0, 0.144], ["Pd", "6c", 0, 0, 0.3345], ["Al", "3b", 0, 0, 0.5], ["Al", "18h", 0.1635, 0.8365, 0.2511]], "relaxed_in": "r²SCAN", "starting_structure": "a calculated one from the Alexandria database"}, "ground_state": {"method": "r²SCAN", "program": "our DFT code", "energy_above_hull_meV_per_atom": 16, "magnetic_order": "none"}, "notes_on_the_results": {"notes": ["By Löwdin's projections, Al1's p orbital along the axis of Vzz holds 0.70 electrons, and the two across it 0.82 each on average; Al2's p orbital along the axis of Vzz holds 0.88 electrons, and the two across it 0.77 each on average. These counts move charge from anions to cations, so they compare only between sites with like neighbours, and to about 0.03 electron. In our tests an imbalance of under 0.2 electron followed the gradient poorly.", "At Zr1, Zr2 and Pd, a coarser mesh of k-points may change the gradient by up to a quarter, or by 0.04 × 10²¹ V/m² where it is small."]}, "run_times": {"this_property": ["Our DFT code, r²SCAN single point with electric field gradients (12 atoms, 864 k-points): 6 s on 16 vCPUs (AMD EPYC).", "Our DFT code, r²SCAN single point with electric field gradients (12 atoms, 500 k-points): 14 s on 4 vCPUs (AMD EPYC).", "Our DFT code, r²SCAN single point (12 atoms, 500 k-points): 19 s on 4 vCPUs (AMD EPYC).", "Together these used 3.8 vCPU-minutes."]}}